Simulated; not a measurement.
{"formula": "Ca", "space_group": "Im-3m", "property": "surface energy and work function", "of": {"face": "(1 0 0)", "termination": "Ca, with Ca at 2.21 Å beneath it as cut"}, "method": {"name": "r²SCAN on a slab", "program": "dft", "known_error": "In our r²SCAN tests, work functions were 0.2 eV too low on average and up to 0.7 (37 faces of 16 crystals), and five elements' mean surface energies within 21% of measurement; compounds' are untested."}, "notes": ["The surface stress is rough: in our test on one face of a metal, it went from 0.8 to 1.9 N/m with the mesh and the thickness.", "The cut breaks 20.4 Ca–Ca (3.83 Å) bonds per nm², for the two new faces together.", "The slab is bare and stoichiometric. A learned potential (PET-OMat) chose its cut and starting positions, from which r²SCAN relaxed it. A reconstruction may have been missed, and no other thickness was tried.", "The remaining notes are on the crystal's structure and ground state.", "A real form can lie above another if it is made at high pressure or temperature. DFT can also misrank two forms, as r²SCAN puts rutile above anatase, and hcp Co above bcc."], "caution": "The crystal's structure or ground state is in some doubt; see the notes after the results.", "values": {"surface_energy_J_per_m2": 0.5, "work_function_eV": 2.79, "tensile_surface_stress_averaged_over_directions_N_per_m": 0.6, "outer_atoms_move_out_from_slab_middle_A": {"Ca": -0.07}}, "measured": ["Measured on Ca (Fm-3m): work function 2.8 eV (average of many determinations).", "Measured on Ca (Fm-3m): work function 2.76 eV (thermionic).", "Measured on Ca (Fm-3m): work function 2.87 eV."], "structure": {"cell": {"a": 4.426}, "sites": [["Ca", "2a", 0, 0, 0]], "relaxed_in": "r²SCAN", "starting_structure": "a measured one from the Crystallography Open Database", "slab": {"atoms": 7, "thickness_A": 15.5, "surface_cell": {"a": 4.43, "b": 4.43, "gamma": 90.0}}}, "ground_state": {"method": "r²SCAN", "program": "dft", "energy_above_hull_meV_per_atom": 16, "magnetic_order": "none"}, "notes_on_the_results": {"notes": ["The remaining notes are on the crystal's structure and ground state.", "Another structure of this formula, a measured one (COD 9011033) in space group Fm-3m, lies 16 meV per atom below the crystal."]}, "run_times": {"this_property": ["The learned potential PET-OMat, first guess at the structure, which DFT may not use (1 atom): 9 s on 4 vCPUs (AMD EPYC).", "The learned potential PET-OMat, screening and relaxations of candidate slabs, 3 runs (at most 112 atoms): from 18 s (1 face) to 33 s (7 faces) on 16 vCPUs (AMD EPYC), summing to 71 s.", "r²SCAN relaxation in a fixed cell, 2 runs (cell with vacuum): 17 s (7 atoms, 81 k-points, 2 steps) and 20 s (5 atoms, 100 k-points, 3 steps) on 4 vCPUs (AMD EPYC).", "r²SCAN relaxation in a fixed cell, 2 runs (cell with vacuum, 4 steps): 18 s (9 atoms, 60 k-points) and 47 s (18 atoms, 30 k-points) on 16 vCPUs (AMD EPYC).", "r²SCAN single point, 5 runs: from 13 s (1 atom, 4,725 k-points) to 22 s (5 atoms, 225 k-points, cell with vacuum) on 4 vCPUs (AMD EPYC), summing to 84 s.", "r²SCAN single point, 3 runs: from 16 s (9 atoms, 135 k-points, cell with vacuum) to 55 s (18 atoms, 75 k-points, cell with vacuum) on 16 vCPUs (AMD EPYC), summing to 87 s.", "Together these used 68 vCPU-minutes.", "These runs were for 4 cuts of its faces together."]}}